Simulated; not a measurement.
{"formula": "Eu5O4(SeO3)2Br3", "space_group": "C2/m", "property": "Mössbauer parameters", "of": {"nucleus": "151Eu"}, "method": {"name": "r²SCAN", "program": "dft", "known_error": "In our tests its isomer shifts missed 26 measured ones by 1.3 mm/s on average, of a range of 14."}, "notes": ["The parameters are for atoms at rest. Velocities are for the γ ray of 21.54 keV. The coupling is eQVzz, for the ground level's tabulated quadrupole moment Q of +903 mb (Stone, IAEA, INDC(NDS)-0833, 2021). A site's number counts its element's sites in the structure's order.", "The isomer shift is against EuF₃, from the density at the nucleus by a straight line that is fitted to the measured shifts of 26 sites. It spreads the shifts of Eu(II) about half as widely again as they are measured. For Eu(III) it has held only in oxides and a fluoride. Beside Cl and Br, r²SCAN left that ion partly divalent, and its shift 4 mm/s too low. We haven't compared this nucleus's calculated couplings with measured ones.", "Spin–orbit coupling is left out, which can move the gradients at and beside Eu. In our tests it moved some heavy elements' by next to nothing, and Bi's in Bi₂Se₃ by over half.", "The gradients are those of the magnetic state, whose order, uneven filling of the orbitals or slight distortion can give a site a gradient or an asymmetry that the structure's symmetry forbids.", "The line was fitted to shifts from −13.6 to +0.8 mm/s, so one outside that range may be further off.", "The remaining notes are on the crystal's structure and ground state.", "r²SCAN puts Eu's filled 4f levels too high, which narrows the gap of a compound of divalent Eu or closes it, and its volume can be 5% too small. It also binds trivalent Eu too weakly, by about 0.6 eV for each Eu atom beyond its usual error, in our test against measurement.", "Beside the open 4f shell of trivalent Ce, Eu or Yb, the gap in r²SCAN usually opens at the 4f levels, and was 4 to 8 times too narrow in our tests on five oxides.", "r²SCAN can choose the wrong magnetic order, or give one to a crystal that really has none."], "caution": "The crystal's structure or ground state is in some doubt; see the notes after the results.", "values": {"sites": {"Eu1": {"isomer_shift_mm_per_s": 0.9, "quadrupole_coupling_mm_per_s": null}, "Eu2": {"isomer_shift_mm_per_s": 0.9, "quadrupole_coupling_mm_per_s": null}, "Eu3": {"isomer_shift_mm_per_s": 0.0, "quadrupole_coupling_mm_per_s": null}}, "mean_isomer_shift_mm_per_s": 0.5}, "structure": {"cell": {"a": 12.617, "b": 5.471, "c": 10.183, "beta": 87.46}, "sites": [["Eu", "2a", 0, 0, 0], ["Eu", "4i", 0.2943, 0, 0.8949], ["Eu", "4i", 0.3889, 0, 0.2342], ["Se", "4i", 0.0805, 0, 0.3015], ["Br", "2d", 0, 0.5, 0.5], ["Br", "4i", 0.182, 0, 0.6336], ["O", "4i", 0.2086, 0, 0.2516], ["O", "8j", 0.0433, 0.2381, 0.2003], ["O", "8j", 0.1471, 0.2524, 0.9423]], "relaxed_in": "r²SCAN", "starting_structure": "a guess, made by putting other elements into another crystal's structure, and relaxing or resizing it with learned potentials"}, "ground_state": {"method": "r²SCAN", "program": "dft", "energy_above_hull_meV_per_atom": 0, "magnetic_order": "ferromagnetic", "kind_of_order_is_decided_in_this_method": false}, "notes_on_the_results": {"notes": ["At Eu1 the calculation gives a quadrupole coupling eQVzz of −14.88 mm/s, from Vzz = −11.8 at 36° to its shortest bond (to O) and η = 0.03, with Vzz in 10²¹ V/m².", "At Eu2 the calculation gives a quadrupole coupling eQVzz of −11.35 mm/s, from Vzz = −9.03 at 56° to its shortest bond (to O) and η = 0.64, with Vzz in 10²¹ V/m².", "At Eu3 the calculation gives a quadrupole coupling eQVzz of −21.29 mm/s, from Vzz = −16.9 at 18° to its shortest bond (to O) and η = 0.42, with Vzz in 10²¹ V/m².", "No quadrupole coupling is given as a value, since the f shell isn't half full, and this calculation can't be relied on for which of its orbitals are filled.", "No hyperfine field is given, since in our tests at Eu and Gd its contact part was 3 to 8 times the whole measured field.", "The remaining notes are on the crystal's structure and ground state.", "One compound that might be among its lowest competing phases, Eu₂O₂(SeO₃) (structure by analogy, space group Aem2, with 32 atoms in its primitive cell), went uncalculated, so the energy above the hull may be too low.", "Its Eu has a moment of about 6 μB, which marks it as trivalent, or nearly so. The real trivalent ion has no moment in its ground state, since its orbital moment, which is left out here, cancels its spin. r²SCAN also puts its one empty majority-spin 4f level at or just above the Fermi level, which closes any real gap or makes it far too narrow.", "The magnetic order is undecided, since the lowest states are too close to rank with confidence."]}, "run_times": {"this_property": ["r²SCAN single point with electric field gradients, 2 runs (20 atoms, spin-polarised): 1.9 min (288 k-points) and 3.7 min (540 k-points) on 16 vCPUs (AMD EPYC)."]}}